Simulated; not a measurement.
{"material": "HfO2 with Sr on 3.12% of the cation sites, compensating vacancies on 1.56% of the O sites and uncompensated vacancies on 3.12% of the O sites, stress-free", "series": ["HfO2 with 1 Sr on cation sites, 1 anion vacancy and n uncompensated anion vacancies, in a cell of 32 formula units, stress-free: the number n changes", "Fluorite oxides with 1 Sr on cation sites, 1 anion vacancy and 2 uncompensated anion vacancies, in a cell of 32 formula units, stress-free: the host changes", "HfO2 with 1 X on cation sites, 1 anion vacancy and 2 uncompensated anion vacancies, in a cell of 32 formula units, stress-free: the element X changes"], "method": "Plane-wave PAW DFT in our DFT code, with static nuclei, in a neutral periodic cell of 32 formula units, Hf31SrO61. Structures were searched with the learned potential PET-MAD, which also proposed the steps, and relaxed on r²SCAN+rVV10's forces at the k-point (¼, ¼, ¼). Values in r²SCAN, PBEsol and LDA are each relaxed again in that functional, on its own lattice, and HSE06's are single points on the r²SCAN+rVV10 structures. Energies, gaps and charges are taken on four k-points that include Γ, after a search for lower electronic states, which also tries spin in the main method, and in the others if the gap is narrow. A gap is between the last filled and the first empty level there, a defect's included. The smooth cutoff is centred at 570 eV, or 510 eV in HSE06. The cell's edges are free and its angles held. The polar phase's long axis is a, its polar and spacer layers alternate along b, and its polar axis is c. Space groups are those of the pure oxides. The starting state was tested for a plateau by relaxing its atoms further, towards 0.001 eV/Å, and then its cell if they moved, and any fall of over 0.5 meV per formula unit was kept. The reversed states and any minimum on a route weren't tested so. The cations are in one fixed quasi-random arrangement. Coordinations are Hoppe's effective ones, with their weighted bond lengths. The dopants' and vacancies' sites aren't searched again in the reversed state, so it can differ in energy. Uniform reversal is a climbing elastic band on which the rows of anions along c are held in step, as is the ions' net shift along a and b. The atoms are otherwise free. A barrier is its top over the starting state. That top wasn't tested for a second unstable direction, so a lower way may lie beside it. The polarisation is half the charge that a reversal moves along c, by Berry phases. Those phases, and the images' and the reversed state's energies, are at (¼, ¼, ¼). The steepest slope is the field along c at which the band's own path would run downhill throughout. Nothing is relaxed in a field, so it only estimates the intrinsic coercive field. Real films switch by nuclei and moving walls, at lower fields. The free path holds no atoms, and its barrier depends on the cell's size. It was searched with PET-MAD, on which its way between the saddles rests. The other methods have only the saddle that is highest in the main one. PET-MAD would relax an uncompensated vacancy as a charged one, so it searched with those filled, and DFT refined the summits with them empty. So a path that begins at such a vacancy wasn't looked for.", "known_errors": ["The checks against measurements give mean differences, for r²SCAN+rVV10 unless another method is named. Our marks were set beforehand. A value's is in brackets, and changes between compositions or stresses have to be within 50% of their size, with 80% going the right way.", "The polarisation by the tetragonal route, against spontaneous ones inferred from Y-doped HfO2 films: 12% off on 3 values (mark 20%). This met our marks.", "That polarisation, against √3 times the remanent one of (111) HfO2 films with Ce, Y or Zr: 2.1 times as large on 5 values (mark 20%); the changes are 46% off; 2 of 2 go the right way. This missed our marks. A remanent value counts only the part of a film that is polar and switches.", "The steepest slope of a uniform reversal's energy against its polarisation, on the route where it's least, against the coercive fields along c of (111) HfO2 films with Ce, Y or Zr: 7.7 times as large on 5 values (mark 50%). This missed our marks. Films switch by nuclei and moving walls.", "Barriers have no measured values. Other dopants weren't checked, nor the effects of vacancies or strain.", "VASP's r²SCAN+rVV10 differs by 4% on 22 barriers (of 74 meV per formula unit on average).", "In undoped crystals, on 24 barriers (of 106 meV per formula unit on average), the differences from the RPA are 5% for r²SCAN+rVV10, 7% for r²SCAN, 5% for PBEsol, 9% for LDA and 12% for HSE06.", "The free path is searched twice, the second time harder, and the lower sound one is kept. ", "Our DFT code warns that the Berry phases' mesh is coarse, but 2×2×4 k-points changed 15 polarisations by 0.3% at most.", "Another quasi-random arrangement of the dopants changed 48 uniform barriers by 11% on average, and 37 meV per formula unit at most."], "doubts": ["Some of these results are doubtful; see the notes after them."], "starting_state": {"r²SCAN+rVV10": {"a_b_c_A": [5.242, 5.017, 5.052], "volume_per_cation_site_A3": 33.21, "by_element": {"Sr": {"coordination": 6.1, "bond_A": 2.434, "bader_charge_e": 1.58}, "Hf": {"coordination": 6.4, "bond_A": 2.125, "bader_charge_e": 2.64}, "O": {"coordination": 3.4, "bond_A": 2.127, "bader_charge_e": -1.37}}, "mean_anion_shifts_from_fluorite_A": {"tetragonal_along_a": 0.356, "polar_along_c": 0.284, "antipolar_along_c": 0.288}}, "gap_eV": {"r²SCAN+rVV10": 1.81, "HSE06": 2.39}}, "uniform_reversal": {"by the tetragonal structure": {"motion": "The threefold oxygens go back through their fluorite sites, and the same layers end polar.", "polarisation_uC_per_cm2": {"r²SCAN+rVV10": 48.4, "r²SCAN": 46.7, "PBEsol": 49.1, "LDA": 51.3}, "steepest_slope_as_a_field_there_and_back_MV_per_cm": {"r²SCAN+rVV10": [14.8, 9.2], "PBEsol": [14.9, 8.9], "LDA": [13.9, 8.8]}, "no_field": "In r²SCAN the band takes another way, or is too irregular for one.", "r²SCAN+rVV10": {"tetragonal_minimum": "yes", "anions'_mean_travel_against_the_cations_A": 0.541, "effective_charge_of_an_anion_over_that_travel_e": -1.94, "images": {"charge_switched_uC_per_cm2": [0.0, 6.1, 13.7, 22.6, 33.0, 38.8, 44.2, 51.9, 61.0, 70.9, 80.5, 89.4, 96.7], "largest_force_left_eV_per_A": 0.08}}, "top": {"r²SCAN+rVV10": {"a_b_c_A": [5.2, 5.06, 5.064], "volume_per_cation_site_A3": 33.31, "by_element": {"Sr": {"coordination": 6.7, "bond_A": 2.412, "bader_charge_e": 1.59}, "Hf": {"coordination": 6.1, "bond_A": 2.122, "bader_charge_e": 2.65}, "O": {"coordination": 3.2, "bond_A": 2.126, "bader_charge_e": -1.37}}, "mean_anion_shifts_from_fluorite_A": {"tetragonal_along_a": 0.291, "polar_along_c": -0.105, "antipolar_along_c": -0.081}}, "gap_eV": {"r²SCAN+rVV10": 1.81, "HSE06": 2.49}}}, "with the layers changing roles": {"motion": "The spacer layers turn polar as the polar ones turn into spacers. Halfway is the Pbcn structure, or the tetragonal one where the antipolar shift vanishes.", "polarisation_uC_per_cm2": {"r²SCAN+rVV10": 48.1, "r²SCAN": 46.0, "PBEsol": 48.7, "LDA": 51.3}, "steepest_slope_as_a_field_there_and_back_MV_per_cm": {"r²SCAN+rVV10": [15.6, 11.3], "r²SCAN": [15.5, 10.5], "PBEsol": [14.5, 10.3], "LDA": [14.7, 10.1]}, "antipolar_shift_near_halfway_A": {"r²SCAN+rVV10": 0.06, "r²SCAN": 0.07, "PBEsol": 0.04, "LDA": 0.02}, "r²SCAN+rVV10": {"anions'_mean_travel_against_the_cations_A": 0.523, "effective_charge_of_an_anion_over_that_travel_e": -2.0, "images": {"charge_switched_uC_per_cm2": [0.0, 5.1, 10.4, 15.7, 21.5, 28.1, 36.0, 43.5, 55.8, 66.7, 74.5, 81.9, 88.1, 92.1, 96.2], "largest_force_left_eV_per_A": 0.08}}, "top": {"r²SCAN+rVV10": {"a_b_c_A": [5.203, 5.055, 5.061], "volume_per_cation_site_A3": 33.28, "by_element": {"Sr": {"coordination": 6.7, "bond_A": 2.423, "bader_charge_e": 1.59}, "Hf": {"coordination": 6.2, "bond_A": 2.124, "bader_charge_e": 2.65}, "O": {"coordination": 3.2, "bond_A": 2.127, "bader_charge_e": -1.37}}, "mean_anion_shifts_from_fluorite_A": {"tetragonal_along_a": 0.286, "polar_along_c": -0.079, "antipolar_along_c": 0.098}}, "gap_eV": {"r²SCAN+rVV10": 1.58, "HSE06": 2.21}}}, "across the cation planes": {"motion": "The threefold oxygens go on through a plane of cations, by the Pbcm structure. That moves charge the opposite way to the other two routes.", "polarisation_uC_per_cm2": {"r²SCAN+rVV10": 65.8, "r²SCAN": 67.2, "PBEsol": 65.6, "LDA": 65.1}, "steepest_slope_as_a_field_there_and_back_MV_per_cm": {"r²SCAN+rVV10": [17.4, 16.3], "r²SCAN": [18.9, 17.9], "PBEsol": [17.9, 17.1], "LDA": [18.0, 17.2]}, "r²SCAN+rVV10": {"anions'_mean_travel_against_the_cations_A": 0.702, "effective_charge_of_an_anion_over_that_travel_e": -2.04, "images": {"charge_switched_uC_per_cm2": [0.0, 6.4, 14.6, 24.8, 36.8, 50.3, 67.4, 79.4, 92.7, 105.4, 116.4, 124.9, 131.6], "largest_force_left_eV_per_A": 0.08}}, "top": {"r²SCAN+rVV10": {"a_b_c_A": [5.276, 4.986, 4.904], "volume_per_cation_site_A3": 32.25, "by_element": {"Sr": {"coordination": 6.1, "bond_A": 2.449, "bader_charge_e": 1.58}, "Hf": {"bond_A": 2.112, "bader_charge_e": 2.63}, "O": {"coordination": 3.1, "bond_A": 2.104, "bader_charge_e": -1.36}}, "mean_anion_shifts_from_fluorite_A": {"tetragonal_along_a": 0.377, "polar_along_c": 0.627, "antipolar_along_c": 0.628}}, "gap_eV": {"r²SCAN+rVV10": 1.59, "HSE06": 2.16}}}}, "easiest_uniform_route": {"r²SCAN+rVV10": "by the tetragonal structure", "PBEsol": "by the tetragonal structure", "LDA": "by the tetragonal structure or with the layers changing roles (within 2 meV)", "HSE06": "by the tetragonal structure"}, "lowest_free_path_found": {"search": "PET-MAD relaxed 14 paths, towards 3 reversed states. The one that was kept, by its r²SCAN+rVV10 top, began as the route with the layers changing roles, taken as a moving front. It has 1 high summit in PET-MAD, of which r²SCAN+rVV10 refined 1.", "r²SCAN+rVV10": {"barrier_eV_per_cell": 1.98, "barrier_over_the_lowest_uniform_one": 0.86, "rows_of_oxygen_at_the_top": {"under a fifth of the way": 2, "on their way": 8, "over four fifths of the way": 6}}, "top": {"r²SCAN+rVV10": {"a_b_c_A": [5.197, 5.061, 5.07], "volume_per_cation_site_A3": 33.33, "by_element": {"Sr": {"coordination": 6.8, "bond_A": 2.453, "bader_charge_e": 1.59}, "Hf": {"coordination": 6.2, "bond_A": 2.123, "bader_charge_e": 2.65}, "O": {"coordination": 3.2, "bond_A": 2.127, "bader_charge_e": -1.37}}, "mean_anion_shifts_from_fluorite_A": {"tetragonal_along_a": 0.296, "polar_along_c": -0.067, "antipolar_along_c": 0.115}}, "gap_eV": {"r²SCAN+rVV10": 1.61, "HSE06": 2.25}}}, "r²SCAN+rVV10_structure_at_the_top_by_the_tetragonal_structure": {"cell_A": [[10.401, 0.0, 0.0], [0.0, 10.12, 0.0], [0.0, 0.0, 10.128]], "fractional_positions": {"Sr": "0.9934 0.9930 0.0146", "Hf": "0.0014 0.0049 0.5279; 0.0055 0.2426 0.2735; 0.0085 0.2479 0.7763; 0.9983 0.5048 0.0245; 0.9954 0.5016 0.5211; 0.0014 0.7532 0.2785; 0.0093 0.7247 0.7499; 0.2541 0.0010 0.2710; 0.2648 0.0122 0.7822; 0.2393 0.2468 0.0267; 0.2411 0.2495 0.5254; 0.2548 0.5049 0.2763; 0.2653 0.5118 0.7819; 0.2400 0.7492 0.0252; 0.2488 0.7582 0.5237; 0.4953 0.0055 0.0291; 0.4896 0.0091 0.5251; 0.5018 0.2474 0.2763; 0.5126 0.2551 0.7768; 0.4927 0.5046 0.0301; 0.4884 0.5038 0.5226; 0.5073 0.7472 0.2811; 0.5228 0.7507 0.7820; 0.7543 0.0062 0.2768; 0.7426 0.0146 0.7638; 0.7441 0.2424 0.0280; 0.7494 0.2583 0.5176; 0.7524 0.5036 0.2733; 0.7617 0.5057 0.7785; 0.7414 0.7376 0.0429; 0.7540 0.7585 0.5252", "O": "0.1465 0.1211 0.1529; 0.1018 0.1189 0.3977; 0.1500 0.1071 0.6408; 0.1219 0.1323 0.8860; 0.0806 0.3554 0.1252; 0.1577 0.3645 0.3784; 0.0829 0.3508 0.6227; 0.1666 0.3736 0.8825; 0.1491 0.6035 0.1368; 0.1018 0.6194 0.3910; 0.1489 0.6128 0.6431; 0.1115 0.6215 0.8929; 0.1069 0.8476 0.1459; 0.1551 0.8705 0.3859; 0.0915 0.8516 0.6214; 0.1619 0.8681 0.8775; 0.3936 0.1350 0.1491; 0.3514 0.1314 0.3980; 0.3976 0.1452 0.6478; 0.3644 0.1427 0.9022; 0.3371 0.3917 0.1255; 0.4065 0.3883 0.3784; 0.3320 0.4006 0.6230; 0.4194 0.4022 0.8715; 0.4011 0.6348 0.1514; 0.3519 0.6326 0.3984; 0.4101 0.6450 0.6476; 0.3643 0.6443 0.8985; 0.3444 0.8924 0.1248; 0.4047 0.8848 0.3858; 0.3404 0.8992 0.6285; 0.4244 0.8983 0.8732; 0.6390 0.1107 0.1437; 0.6020 0.1193 0.3931; 0.6447 0.1366 0.6413; 0.6057 0.1177 0.8930; 0.5896 0.3650 0.1355; 0.6538 0.3651 0.3820; 0.5915 0.3821 0.6375; 0.6676 0.3617 0.8813; 0.6049 0.6174 0.3988; 0.6674 0.6406 0.6611; 0.6134 0.6202 0.9126; 0.5895 0.8534 0.1312; 0.6534 0.8690 0.3910; 0.6005 0.8872 0.6456; 0.6873 0.8687 0.8919; 0.8770 0.1439 0.1585; 0.8532 0.1239 0.4060; 0.8964 0.1296 0.6481; 0.8515 0.1363 0.8881; 0.8313 0.4006 0.1148; 0.9029 0.3798 0.3768; 0.8370 0.4025 0.6224; 0.9186 0.3996 0.8694; 0.8946 0.6291 0.1538; 0.8499 0.6230 0.4114; 0.8650 0.6556 0.8912; 0.8407 0.8729 0.1503; 0.9009 0.8779 0.3998; 0.8572 0.8688 0.6680"}}, "notes_on_the_results": {"doubts": ["In r²SCAN the band by the tetragonal structure settled on another way than in r²SCAN+rVV10, so its top (75.5 meV per formula unit) isn't counted as this route's barrier.", "r²SCAN+rVV10 found no saddle near the free path's top, which was only relaxed across PET-MAD's path, and wasn't relaxed in other functionals."]}, "run_times": ["tighter r²SCAN+rVV10 relaxations of the phases in our DFT code, 5 runs (93 atoms): 75 to 101 s each on 8 vCPUs (AMD EPYC 9755).", "one route's r²SCAN+rVV10 relaxations and elastic bands in our DFT code, with starts and steps from PET-MAD, 3 runs (93 atoms): 3,048 to 7,714 s each on 8 vCPUs (AMD EPYC 9755).", "a search for paths with PET-MAD, and its r²SCAN+rVV10 saddles in our DFT code, 2 runs (93 atoms): 1,648 to 2,024 s each on 16 vCPUs (Intel Xeon 6975P-C).", "r²SCAN+rVV10 single points in our DFT code, with a search for lower electronic states and Bader charges (93 atoms): 6,874 s on 8 vCPUs (AMD EPYC 9755).", "the phases, bands and saddle relaxed again in r²SCAN, in our DFT code, with steps from PET-MAD (93 atoms): 6,617 s on 8 vCPUs (AMD EPYC 9755).", "tighter r²SCAN relaxations of the phases in our DFT code (93 atoms): 501 s on 8 vCPUs (AMD EPYC 9755).", "r²SCAN single points in our DFT code, with a search for lower electronic states (93 atoms): 1,011 s on 8 vCPUs (AMD EPYC 9755).", "the phases, bands and saddle relaxed again in PBEsol, in our DFT code, with steps from PET-MAD (93 atoms): 4,642 s on 8 vCPUs (AMD EPYC 9755).", "tighter PBEsol relaxations of the phases in our DFT code (93 atoms): 261 s on 8 vCPUs (AMD EPYC 9755).", "PBEsol single points in our DFT code, with a search for lower electronic states (93 atoms): 240 s on 8 vCPUs (AMD EPYC 9755).", "the phases, bands and saddle relaxed again in LDA, in our DFT code, with steps from PET-MAD (93 atoms): 3,880 s on 8 vCPUs (AMD EPYC 9755).", "tighter LDA relaxations of the phases in our DFT code (93 atoms): 177 s on 8 vCPUs (AMD EPYC 9755).", "LDA single points in our DFT code, with a search for lower electronic states (93 atoms): 503 s on 8 vCPUs (AMD EPYC 9755).", "HSE06 single points in our DFT code, with a search for lower electronic states (93 atoms): 249 s on one H100.", "r²SCAN+rVV10 single points in our DFT code, with a search for lower electronic states and Berry phases (93 atoms): 3,545 s on 8 vCPUs (AMD EPYC 9755).", "r²SCAN single points in our DFT code, with a search for lower electronic states and Berry phases (93 atoms): 3,443 s on 8 vCPUs (AMD EPYC 9755).", "PBEsol single points in our DFT code, with a search for lower electronic states and Berry phases (93 atoms): 781 s on 8 vCPUs (AMD EPYC 9755).", "LDA single points in our DFT code, with a search for lower electronic states and Berry phases (93 atoms): 730 s on 8 vCPUs (AMD EPYC 9755)."]}